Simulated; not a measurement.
{"fragment": "Al(C2H5)3", "formula": "AlC6H15", "covered_by": "C2H5*, 7 in the cell, or 5.0 a nm²", "face": "Al₃Ti(110)", "about": "Part of a network of reactions for the thermal atomic layer deposition of Al3Ti on itself. The slab was cut from the crystal at rev-vdW-DF2's lattice (a = 3.833, c = 8.610 Å), and is 8.1 Å thick, with its lowest 57% of atoms held and Al outermost. In rev-vdW-DF2 it had the lowest surface energy of 23 endings of 9 low-index faces that aren't polar, each in its smallest cell, at chemical potentials midway between those of the film's equilibria with its two neighbouring solids. In rev-vdW-DF2's tests of this slab with Cl, CO and an adatom, a finer k-mesh than the energies' moved an energy of adsorption by up to 0.03 eV (1.9%), a wider cell (where the site was the same) by 0.007 eV (0.5%), and more held layers by 0.07 eV (4.5%), where the percentages are of those energies' mean size.", "method": "Plane-wave PAW DFT in our DFT code. rev-vdW-DF2 made the structures and vibrations, from starts that learned potentials proposed, and r²SCAN+rVV10, optB88-vdW and RPBE are single points on those structures. optB88-vdW is close kin to rev-vdW-DF2, so their agreement shows little. RPBE has no dispersion, so it binds large fragments too weakly, to the slab and to each other. A star marks what is adsorbed. Energies are electronic, with no zero-point energy unless they say so. PET-MAD ran with D3 dispersion. The slab is Al66Ti18, with its lowest 48 atoms held, in a cell of 1.40 nm² by 30 Å, with a dipole correction. Its k-mesh is 2×2 shifted for structures and 3×3 shifted for energies, which are extrapolated from a Gaussian smearing of 0.2 eV. Each energy had a search for lower electronic states. rev-vdW-DF2's also tested for a magnet, and the other methods have spin only where it found one. In a bond or a structure the slab's atoms are marked (s) and the layer's (l), and z is from the slab's highest atom under the layer alone. Atoms count as bonded within 1.22 times the sum of their covalent radii plus 0.1 Å, and hollows of different stacking aren't told apart. Wavenumbers are with the slab held still, so by the reduced mass the stretch of a bond to one of its atoms is too low, by up to about half where that atom is much the lighter. The layer is held still too, so the stretch of a heavy atom's bond to one of its light atoms can be several times too low. The layer's copies are spectators, and whatever the equation names is added to them. Every structure has that same count, which stay whole on the slab but are arranged anew, and its energy is taken against the layer alone, as its own search arranged it, which needn't be the lowest way. What is added can squeeze the spectators into the rest of a small cell, which can cost more than on a wide face at this coverage. Only a metal atom that is added, bare or in a complex, may bond to spectators, and not if one of its ligands is their like. Any other bond to one counts as another species, and so as another step. Whether such a layer would form, or last at a process's temperature, isn't tested here.", "the_layer_alone_in_rev-vdW-DF2": {"copies_by_their_bonds": {"C to 1 Al": 7}}, "known_errors": ["Against 9 binding energies of H, O and small molecules on Ru, Rh and Ir, derived from measurements, the mean absolute error was 0.33 eV (29% of the mean size) in rev-vdW-DF2, 0.49 (43%) in r²SCAN+rVV10, 0.33 (29%) in optB88-vdW and 0.29 (25%) in RPBE. In rev-vdW-DF2, all of them were too strong. RPBE's error is mostly that of NH₃ and two alkanes, which it binds too weakly or not at all. In rev-vdW-DF2, 7 differences between them of over 0.2 eV (0.61 on average) were 25% off, and 100% had the right sign. So rev-vdW-DF2 missed our pass mark (0.2 eV and 25%, with differences under 50% off and 85% right in sign). Trends between faces are barely tested. No measured case had a halogen, a precursor or a large ligand, or was on Mo or a compound.", "In all 26 whole reactions that were checked against tabulated enthalpies (of metal halides, carbonyls and RuO₄), all four methods put the way from the gaseous precursor to the film too far uphill, by a mean 1.6 to 1.9 eV a molecule (47% to 57% of the mean size). Their spread doesn't show this error, and how it's shared among the steps is unknown.", "That check is of clean faces. Among spectators only two values were checked, water's binding among O on Ru and CO's barrier to burning among O on Rh (with 0.44 of a layer, against the measured 0.5), and the mean absolute error was 0.18 eV (20% of the mean size) in rev-vdW-DF2, 0.33 (37%) in r²SCAN+rVV10, 0.18 (21%) in optB88-vdW and 0.27 (30%) in RPBE. These are too few for a pass.", "A lower arrangement may exist. A fragment that is no step's reactant has seldom had such a start.", "Of 161 random states and tops on covered faces, a search twice as long from another seed found one lower by over 0.1 eV for 29 (18%), by 1.12 eV at most, and only a higher one for 25. It found one for 1 of the 2 that had none.", "In 14 random cases with no spin in the narrower cells, VASP's r²SCAN+rVV10 gave the saddles' heights over their two ends within 0.008 eV of this program's on average (1.0% of their mean size), and 0.04 eV at worst."], "search": "The learned potential PET-MAD relaxed 56 starts, and then 40 changes to the lowest. The starts brought the free molecule down onto the layer or into a hole in it, or took its poses from the clean face, so a lower form may lie behind a barrier. Some were set aside, as it bonded to a spectator (5 starts); it broke up (5 starts); one of the slab's atoms left its site (4 starts); two spectators came within bonding distance (1 start). Another learned potential relaxed the lowest again. DFT relaxed 5 of the proposed structures.", "reaction": "Al(C2H5)3(g) → Al(C2H5)3*", "its_energy_eV": {"covered": {"rev-vdW-DF2": -0.57, "r²SCAN+rVV10": -0.59, "optB88-vdW": -0.79, "RPBE": 0.3, "range": "1.09 eV, 194% of their mean size (0.22 eV without RPBE)", "signs": "differ, but only by RPBE's"}}, "entrance": "PET-MAD pressed the molecule through the layer onto the slab and lifted it off in several ways, and DFT relaxed only the highest point of the lowest one or two, with the height of its centre held and springs that keep its bonds from stretching far, which can raise it. A point whose layer then moved by over 0.8 Å is passed over, so the easiest way in may be lower. It lay 6.1 Å from the slab, and at 0.95 eV against the free molecule in rev-vdW-DF2. It was still 1.6 Å above the layer there, so that energy probably comes from bending the molecule or rearranging the layer, which weren't told apart. It may be a real cost of getting ready to bind, or may be the search's. The layer moved by up to 0.6 Å in that relaxation, so a point further in may lie higher.", "in_rev-vdW-DF2": {"bonded": "it lies clear of the slab", "bonds_to_the_slab_Å": "none, and the nearest contact is 4.72 Å", "own_bonds_Å": {"Al1–C2": 1.98, "C2–C5": 1.54, "Al1–C9": 1.98, "C9–C12": 1.54, "Al1–C16": 1.98, "C16–C19": 1.54}, "bader_charge_e": "not given, as its basins were doubtful", "work_function_eV": {"the_layer_alone": 4.43, "with_it": 4.58}, "wavenumbers_cm-1": "28 43 51 58 63 68 79 87 93 97 104 134 183 205 213 251 303 307 462 519 530 617 628 633 884 887 910 925 935 937 980 991 996 1173 1179 1182 1209 1211 1215 1364 1364 1366 1389 1391 1394 1444 1444 1444 1455 1456 1458 2888 2889 2894 2913 2914 2915 2918 2920 2921 2961 2965 2968 2980 2982 2990", "to_the_nearest_spectators_Å": ["Al1–H(l) 2.22", "H7–H(l) 2.34", "H3–H(l) 2.46"], "structure_Å": "Al1 0.00 0.00 5.66; C2 0.73 -1.82 5.37; H3 0.19 -2.26 4.51; H4 0.45 -2.46 6.22; C5 2.25 -1.89 5.14; H6 2.81 -1.52 6.01; H7 2.56 -1.28 4.28; H8 2.60 -2.92 4.95; C9 1.22 1.54 5.96; H10 1.61 1.46 6.99; H11 2.11 1.42 5.32; C12 0.59 2.93 5.75; H13 -0.29 3.08 6.40; H14 1.29 3.75 5.96; H15 0.23 3.06 4.71; C16 -1.95 0.28 5.84; H17 -2.26 1.09 5.15; H18 -2.13 0.70 6.84; C19 -2.85 -0.95 5.63; H20 -3.92 -0.73 5.81; H21 -2.77 -1.33 4.60; H22 -2.57 -1.78 6.29; H(l) -0.03 0.89 3.63; H(l) 3.69 -1.16 2.23; H(l) -1.60 -2.94 2.96"}, "notes": ["On the clean face it relaxed to Al(C2H5)* + 2 C2H5*."], "doubts": ["Some of these results are doubtful; see the notes after them."], "notes_on_the_results": {"doubts": ["On PET-MAD 6 of 56 starts of Al(C2H5)3* broke up, so it may split where it reaches the slab, as most of those starts put it in a ready hole in the layer. Its state is only the lowest that stayed whole."]}, "run_times": ["a search for a fragment's layers with the learned potential PET-MAD (182 atoms): 11,547 s on 16 vCPUs (AMD EPYC).", "anneals by molecular dynamics, and relaxations with a learned potential, and not DFT (133 atoms): 86 s on one shared H100.", "relaxations with a learned potential, and not DFT, 2 runs (133 to 155 atoms): 2 s each on one shared H100.", "rev-vdW-DF2 relaxation of a slab in our DFT code, 9 runs (133 to 155 atoms): 88 to 1,131 s each on 16 vCPUs (AMD EPYC, Intel Xeon).", "rev-vdW-DF2 single point on a slab in our DFT code, with a search for lower electronic states, 7 runs (133 to 155 atoms): 31 to 721 s each on 16 vCPUs (AMD EPYC, Intel Xeon).", "a search for a fragment's poses with the learned potential PET-MAD (106 atoms): 2,169 s on 16 vCPUs (AMD EPYC).", "a search for a fragment's poses among spectators with the learned potential PET-MAD (155 atoms): 1,832 s on 16 vCPUs (Intel Xeon).", "r²SCAN+rVV10 single point on a slab in our DFT code, with a search for lower electronic states, 4 runs (133 to 155 atoms): 147 to 284 s each on 16 vCPUs (AMD EPYC, Intel Xeon).", "optB88-vdW single point on a slab in our DFT code, with a search for lower electronic states, 4 runs (133 to 155 atoms): 55 to 140 s each on 16 vCPUs (AMD EPYC, Intel Xeon).", "RPBE single point on a slab in our DFT code, with a search for lower electronic states, 4 runs (133 to 155 atoms): 42 to 160 s each on 16 vCPUs (AMD EPYC, Intel Xeon).", "rev-vdW-DF2 force constants of an adsorbate by finite differences in our DFT code, 4 runs (155 atoms): 458 to 1,381 s each on 16 vCPUs (AMD EPYC, Intel Xeon).", "rev-vdW-DF2 relaxation with a molecule's height held in our DFT code, with the learned potential PET-MAD choosing the steps, 2 runs (155 atoms): 193 to 358 s each on 16 vCPUs (AMD EPYC, Intel Xeon)."]}